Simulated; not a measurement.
{"formula": "Cs3TeF", "space_group": "Pm-3m", "property": "relaxed structure and formation energy", "method": {"name": "r²SCAN+rVV10", "program": "dft"}, "notes": ["A learned potential took the relaxation's first steps, and DFT finished it. No distortion of lower symmetry was looked for, except any that an order of spins or orbitals brings, so the crystal may be unstable against one.", "The values with spin–orbit coupling rest on a further run, with no atom moved. All the others leave it out.", "The hull is built from a list of measured and predicted phases of these elements, in the same method. Most of those were relaxed by a learned potential and then loosely by DFT, which in a few left the potential's cell as it was.", "The formation energy is relative to bcc Cs, trigonal Te and F₂ molecules.", "The gap in r²SCAN+rVV10 is typically 20 to 30% too narrow, by our tests.", "With spin–orbit coupling a gap in r²SCAN+rVV10 is usually too narrow, so it needn't be nearer the real one than the gap without."], "values": {"formation_energy_eV_per_atom": -1.971, "energy_above_hull_meV_per_atom": 0, "cohesive_energy_eV_per_atom": 3.12, "band_gap_eV": 2.75, "gap_is_direct": true, "least_direct_gap_eV": 2.75, "density_g_per_cm3": 4.7, "volume_Å3_per_atom": 38.51, "magnetic_order": "none", "formation_energy_with_spin_orbit_eV_per_atom": -1.969, "band_gap_with_spin_orbit_eV": 2.53, "least_direct_gap_with_spin_orbit_eV": 2.53, "dimensions_of_bonding": 3, "is_polar": false, "nearest_neighbours_Å": {"Cs–F": 2.89, "Cs–Te": 4.08}, "neighbours": {"Cs": "2 F at 2.89 Å (180° apart), 8 Cs at 4.08 Å and 4 Te at 4.08 Å [CsF₂Te₄ octahedron]", "Te": "12 Cs at 4.08 Å", "F": "6 Cs at 2.89 Å"}, "lowest_mixture_of_other_formulas": [{"formula": "Cs2Te", "space_group": "Pnma", "share_of_atoms": 0.6, "formation_energy_eV_per_atom": -1.257, "structure_is_from": "the Materials Project"}, {"formula": "CsF", "space_group": "Fm-3m", "share_of_atoms": 0.4, "formation_energy_eV_per_atom": -2.919, "structure_is_from": "the Materials Project"}], "energy_above_that_mixture_meV_per_atom": -50}, "structure": {"cell": {"a": 5.775}, "sites": [["Cs", "3c", 0, 0.5, 0.5], ["Te", "1a", 0, 0, 0], ["F", "1b", 0.5, 0.5, 0.5]], "relaxed_in": "r²SCAN+rVV10", "before_relaxation": {"source": "a calculated one from the Alexandria database", "space_group": "Pm-3m", "cell": {"a": 5.913}, "sites": [["Cs", "3c", 0, 0.5, 0.5], ["Te", "1a", 0, 0, 0], ["F", "1b", 0.5, 0.5, 0.5]]}}, "notes_on_the_results": {"notes": ["No other structure of this formula was found to lie lower.", "No moments survive from a start with parallel spins.", "The band gap is direct, at Γ."], "on_the_method": {"known_error": "On compounds with a large volume per atom in our tests, it missed measured formation enthalpies by 0.06 eV per atom and volumes by 1.7% on average. Its competing phases and elements may have used any of our builds. Put on one zero, their energies agreed within 0.13 meV per atom in nine of ten, but about one magnetic run in fifty ended in another state."}}, "run_times": {"relaxation_and_ground_state": ["The learned potential PET-MAD, first guess at the structure, which DFT may not use (5 atoms): 10 s on 4 vCPUs (AMD EPYC).", "r²SCAN+rVV10 single point, 2 runs (5 atoms): 4 s (32 k-points) and 7 s (54 k-points, spin-polarised) on 4 vCPUs (Intel Xeon).", "r²SCAN+rVV10 relaxation, 2 runs (5 atoms, 4 steps): 6 s (54 k-points) and 10 s (256 k-points) on 4 vCPUs (Intel Xeon).", "r²SCAN+rVV10 single point with band energies, 2 runs (5 atoms, 54 k-points): 5 s (bands at 2 k-points) and 6 s (bands at 19 k-points) on 4 vCPUs (Intel Xeon).", "r²SCAN+rVV10+SOC single point with band energies (5 atoms, 32 k-points, bands at 7 k-points): 7 s on 4 vCPUs (Intel Xeon).", "r²SCAN+rVV10+SOC single point with band energies (5 atoms, 32 k-points, with a search for the band edges over many further k-points): 6 s on 16 vCPUs (Intel Xeon).", "Together these used 5.3 vCPU-minutes."]}}